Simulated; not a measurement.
{"formula": "C14H10N2O5Zn", "space_group": "P2/c", "property": "band gap under pressure", "method": {"name": "r²SCAN+rVV10, from cells of slightly less and more volume with the shape and atoms relaxed, at 0 K", "program": "dft", "known_error": "In our tests of r²SCAN on nine mostly stiff crystals without moments, the gap's dE/d ln V was on average 1.0 eV from the measured one and its dE/dP 7 meV per GPa, though a soft crystal's error per GPa can be many times that."}, "notes": ["Its molecules, chains or layers are only weakly bound to one another, so the modulus, and any slope per GPa, is rough.", "The remaining notes are on the crystal's structure and ground state.", "The gap in r²SCAN+rVV10 is typically 20 to 30% too narrow, by our tests."], "caution": "Some of these results are doubtful; see the notes after them.", "values": {"gap_slope_with_pressure_meV_per_GPa": -99.0, "gap_slope_with_log_volume_eV": 1.68, "least_direct_gap_slope_with_log_volume_eV": 1.28, "hydrostatic_bulk_modulus_GPa": 17.0}, "structure": {"cell": {"a": 14.438, "b": 6.375, "c": 6.872, "beta": 92.32}, "sites": [["N", "4g", 0.4602, 0.0347, 0.4785], ["H", "4g", 0.0286, 0.4076, 0.8481], ["H", "4g", 0.1754, 0.4722, 0.0578], ["H", "4g", 0.2904, 0.1204, 0.3953], ["H", "4g", 0.3341, 0.3927, 0.634], ["H", "4g", 0.4701, 0.3734, 0.099], ["Zn", "2e", 0, 0.1887, 0.25], ["C", "4g", 0.128, 0.0842, 0.9281], ["C", "4g", 0.2228, 0.1681, 0.9701], ["C", "4g", 0.2354, 0.3731, 0.038], ["C", "4g", 0.2994, 0.0389, 0.9474], ["C", "4g", 0.3244, 0.448, 0.0819], ["C", "4g", 0.3882, 0.1128, 0.9957], ["C", "4g", 0.4006, 0.3191, 0.0622], ["O", "2e", 0, 0.4971, 0.25], ["O", "4g", 0.0579, 0.1939, 0.9668], ["O", "4g", 0.1213, 0.097, 0.3537]], "relaxed_in": "r²SCAN+rVV10", "starting_structure": "a measured one from the Crystallography Open Database"}, "ground_state": {"method": "r²SCAN+rVV10", "program": "dft", "energy_above_hull_meV_per_atom": 231, "band_gap_eV": 1.95, "magnetic_order": "none"}, "notes_on_the_results": {"notes": ["With 2% less and more volume (steps of 0.02 in ln V), and the shape and atoms relaxed, the pressure changes by +0.35 and −0.33 GPa, which is a bulk modulus of 17.0 GPa. Each 1% of volume changes a by −0.09%, b by 0.10% and c by 0.98%, and the angles too.", "The r²SCAN+rVV10 gap changes by −35 meV when squeezed and by +32 meV when stretched, so dE/d ln V is 1.68 eV and dE/dP is −99.0 meV per GPa.", "The least direct gap changes by −27 meV when squeezed and by +25 meV when stretched, so its dE/d ln V is 1.28 eV and its dE/dP is −75.3 meV per GPa.", "Its elastic constants didn't settle whether the structure is mechanically stable, and these results are for it with its symmetry kept."]}, "run_times": {"this_property": ["r²SCAN+rVV10 relaxation in a fixed cell, 9 runs (64 atoms, 60 k-points): from 18 s (1 step) to 94 s (4 steps) on 16 vCPUs, summing to 9.3 min.", "r²SCAN+rVV10 single point with band energies, 3 runs (64 atoms, 18 k-points, bands at 28 k-points): 12 to 15 s each on 16 vCPUs, summing to 40 s.", "Together these used 2.7 vCPU-hours."]}}